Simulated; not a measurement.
{"formula": "LaAgBiO", "space_group": "P4/nmm", "property": "plasma frequency and Fermi velocity", "method": {"name": "r²SCAN", "program": "The DFT code and BoltzTraP2 26.3.1", "known_error": "In our tests on 28 metals, its plasma frequencies missed the measured ones by 13% in the median and were mostly too high, most of all in the magnets Fe and FeSn, at 1.7 and 2.6 times the measured."}, "notes": ["BoltzTraP2 interpolated the bands from 4692 irreducible k-points. The sums over the Fermi surface are at 300 K, without spin–orbit coupling. The plasma frequency is Drude's, unscreened. All electrons are taken to have one mean free path λ, which isn't calculated. Correlations that make electrons heavier are left out."], "values": {"plasma_frequency_eV": 4.13, "rms_fermi_velocity_1e5_m_per_s": 7.53, "resistivity_times_mean_free_path_1e-16_ohm_m2": 22.9, "lowest_plasma_frequency_eV": 0.41, "highest_plasma_frequency_eV": 5.05, "resistivity_times_mean_free_path_along_best_axis_1e-16_ohm_m2": 15.4, "resistivity_times_mean_free_path_along_worst_axis_1e-16_ohm_m2": null}, "structure": {"origin_choice": 2, "cell": {"a": 4.136, "c": 10.993}, "sites": [["La", "2c", 0.25, 0.25, 0.3914], ["Ag", "2a", 0.75, 0.25, 0], ["Bi", "2c", 0.25, 0.25, 0.8093], ["O", "2b", 0.75, 0.25, 0.5]], "relaxed_in": "r²SCAN", "starting_structure": "a calculated one from the Alexandria database"}, "ground_state": {"method": "r²SCAN", "program": "dft", "energy_above_hull_meV_per_atom": 77, "magnetic_order": "none"}, "notes_on_the_results": {"notes": ["The plasma frequency is 5.05 eV in the ab plane and 0.41 along c, with a root mean square of 4.13. On their own k-mesh, these sums have 0.27 states per eV and atom at the Fermi level.", "The resistivity times λ is 15.4 × 10⁻¹⁶ Ω m² in the ab plane and 1700 along c, with a harmonic mean of 22.9. A product of over 999 isn't given as a value, since it is only rough, and the k-mesh's noise can make it far too low."]}, "run_times": {"this_property": ["r²SCAN single point with band energies, 2 runs (8 atoms, 256 k-points): 18 s (bands at 50 k-points) and 21 s (bands at 115 k-points) on 4 vCPUs (Intel Xeon).", "r²SCAN single point with band energies, 12 runs (8 atoms, 256 k-points): from 7 s (bands at 320 k-points) to 27 s (bands at 1,564 k-points) on 16 vCPUs, summing to 3.2 min.", "BoltzTraP2, band interpolation and Boltzmann transport, 5 runs (8 atoms, 4 bands): from 4 s (50 irreducible k-points) to 25 s (1,768 irreducible k-points) on 4 vCPUs (AMD EPYC), summing to 45 s.", "BoltzTraP2, band interpolation and Boltzmann transport (8 atoms, 4 bands, 4,692 irreducible k-points): 96 s on 32 vCPUs (AMD EPYC).", "Together these used 1.8 vCPU-hours."]}}